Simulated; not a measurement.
{"material": "amorphous Al₀.₆Zr₀.₄O₁.₇ on InAlAs₂", "family": "amorphous insulators on silicon, germanium and other cubic channels", "design": {"channel": "InAlAs2", "host": "Al", "guest": "Zr", "share": 0.4, "nitrogen": 0}, "what": "one cell of amorphous Al₀.₆Zr₀.₄O₁.₇", "formula": "Al24Zr16O68", "method": "Quenched from the melt with the learned potential PET-MAD, which also gave the vibrations, and relaxed with its cell in r²SCAN (our DFT code). The gap with vibrations is from one snapshot, so its difference from the gap at rest is noisy. A gap is at Γ. It passes over one filled level for every 20 anions, and up to as many empty ones that are spread over fewer than ten atoms. The optical permittivity is from r²SCAN in VASP.", "check_against_measurements": {"summary": "This method failed its check, against internal photoemission from one group on 12 channels and photoemission from seven groups on silicon. Between channels, a change in the insulator's conduction edge over the channel's valence edge was 0.68 eV off (root mean square), where 0.5 was allowed and predicting no change gives 0.70. A change of insulator was 0.69 eV off for electrons, against 0.64, and 0.87 for holes, against 0.92. Without silica, both were about twice as far off as predicting no change. Against internal photoemission, the conduction edges of insulators other than silica lay 0.5 eV too low on silicon, on average, and 0.5 eV too high on germanium. Barriers for holes were 0.7 eV too high on average, and Al₂O₃'s and HfO₂'s on silicon 0.9 to 2.3 eV too high. Nine of the alloy channels weren't compared, SiGe among them. The channel's gap, which the barrier for electrons subtracts, is unchecked, as are the density, the permittivity and the bonds.", "properties": {}}, "caveats": ["By our own rule, a cell is partly crystallised if its cations' strongest Bragg peak is over half a perfect crystal's. Glassy ones have 0.15 to 0.4 of it, and some lie between.", "The hybrid's gaps of these glasses can miss those of real films by about 2 eV either way. Silica's is 9.9 eV against a measured 8.9 (Afanas'ev and Stesmans, 2000)."], "quench_ps": 14.4, "partly_crystallised": false, "density_g_cm3": 4.136, "optical_permittivity_zz": 3.625, "gap_ev": {"r2scan": 4.171, "hse06": 5.303, "dielectric_dependent_pbe0": 6.333, "dielectric_dependent_pbe0_with_vibrations": 6.315}, "cations": {"Al": {"anions_around": 4.625, "median_bond_angstrom": 1.819}, "Zr": {"anions_around": 6.5, "median_bond_angstrom": 2.12}}, "largest_force_left_ev_angstrom": 0.033, "structure_from_learned_potential": {"lattice_angstrom": [[10.885, 0.0, 0.0], [0.0, 10.885, 0.0], [0.0, 0.0, 10.885]], "sites_fractional": [["Al", 0.0654, 0.9422, 0.1201], ["O", 0.7811, 0.8326, 0.4571], ["O", 0.2569, 0.261, 0.2695], ["Al", 0.2787, 0.0156, 0.6603], ["Zr", 0.857, 0.1004, 0.1154], ["O", 0.4137, 0.884, 0.1452], ["O", 0.3382, 0.1441, 0.5867], ["Zr", 0.2922, 0.5664, 0.4473], ["O", 0.3097, 0.4361, 0.5781], ["O", 0.8805, 0.4085, 0.9152], ["O", 0.0454, 0.7467, 0.4112], ["O", 0.9155, 0.0815, 0.5942], ["O", 0.8082, 0.2869, 0.1422], ["O", 0.3378, 0.7292, 0.9354], ["Zr", 0.3127, 0.7267, 0.7408], ["Al", 0.3049, 0.1773, 0.4172], ["Zr", 0.8103, 0.4024, 0.3158], ["O", 0.1591, 0.9524, 0.5645], ["Al", 0.1452, 0.1982, 0.9966], ["Al", 0.7971, 0.1953, 0.5907], ["O", 0.9233, 0.4872, 0.1575], ["Al", 0.6281, 0.3143, 0.133], ["Al", 0.9401, 0.3476, 0.0573], ["Zr", 0.5017, 0.7546, 0.0212], ["O", 0.615, 0.6022, 0.9597], ["O", 0.5781, 0.1481, 0.1346], ["O", 0.0927, 0.3186, 0.1113], ["Zr", 0.6487, 0.6584, 0.7781], ["O", 0.8097, 0.7076, 0.8799], ["O", 0.2154, 0.5407, 0.8313], ["O", 0.8674, 0.7027, 0.2162], ["O", 0.0235, 0.0945, 0.2164], ["Al", 0.033, 0.9955, 0.6746], ["Al", 0.7049, 0.4577, 0.5763], ["O", 0.7042, 0.4652, 0.7466], ["Zr", 0.7826, 0.6241, 0.0571], ["O", 0.8118, 0.3412, 0.529], ["O", 0.9524, 0.9768, 0.826], ["O", 0.1637, 0.2442, 0.4847], ["Zr", 0.7627, 0.8559, 0.253], ["Al", 0.5914, 0.1312, 0.9688], ["O", 0.1634, 0.8834, 0.2346], ["Al", 0.0557, 0.3698, 0.4753], ["Al", 0.7423, 0.3443, 0.8468], ["Zr", 0.9865, 0.7875, 0.8531], ["Zr", 0.6005, 0.0993, 0.3355], ["O", 0.6357, 0.2955, 0.9602], ["Al", 0.3335, 0.3454, 0.1449], ["O", 0.0847, 0.8175, 0.0104], ["O", 0.3706, 0.3403, 0.7814], ["Zr", 0.0194, 0.6056, 0.2747], ["Al", 0.093, 0.2362, 0.2529], ["Al", 0.553, 0.9316, 0.7477], ["O", 0.0569, 0.3843, 0.6385], ["Al", 0.5532, 0.5454, 0.2623], ["O", 0.9798, 0.6241, 0.704], ["O", 0.1496, 0.8015, 0.7729], ["O", 0.9781, 0.3096, 0.3452], ["O", 0.3518, 0.7544, 0.3771], ["O", 0.9006, 0.9182, 0.1239], ["O", 0.6608, 0.2838, 0.3142], ["O", 0.5763, 0.9178, 0.3166], ["O", 0.5982, 0.6954, 0.3519], ["O", 0.4677, 0.591, 0.7229], ["O", 0.304, 0.0261, 0.3445], ["O", 0.4624, 0.2167, 0.3983], ["O", 0.9323, 0.8568, 0.6324], ["O", 0.383, 0.9036, 0.7063], ["O", 0.4875, 0.3874, 0.1751], ["O", 0.5852, 0.8014, 0.628], ["Zr", 0.0355, 0.4795, 0.8062], ["O", 0.6898, 0.4956, 0.1748], ["O", 0.1919, 0.0471, 0.0648], ["Zr", 0.1938, 0.6436, 0.0173], ["Zr", 0.2021, 0.8547, 0.4138], ["O", 0.7432, 0.0633, 0.9666], ["O", 0.5576, 0.3769, 0.5814], ["O", 0.2461, 0.6966, 0.5701], ["O", 0.5632, 0.8078, 0.8549], ["O", 0.7364, 0.6267, 0.5874], ["O", 0.9076, 0.5411, 0.4211], ["O", 0.7708, 0.0429, 0.2742], ["O", 0.4681, 0.655, 0.1746], ["O", 0.0196, 0.6053, 0.9519], ["O", 0.5221, 0.0568, 0.849], ["O", 0.7826, 0.2117, 0.7562], ["Al", 0.539, 0.3594, 0.417], ["Al", 0.2853, 0.3909, 0.9102], ["O", 0.4406, 0.488, 0.3735], ["O", 0.1346, 0.4925, 0.3974], ["O", 0.2889, 0.4782, 0.0491], ["O", 0.6772, 0.7819, 0.1067], ["Al", 0.6488, 0.7379, 0.4979], ["O", 0.6635, 0.4805, 0.4103], ["Al", 0.8098, 0.0578, 0.8211], ["Al", 0.4411, 0.438, 0.6753], ["Zr", 0.2174, 0.2716, 0.6721], ["Al", 0.4749, 0.7904, 0.2784], ["O", 0.1578, 0.0973, 0.7381], ["O", 0.1408, 0.3165, 0.86], ["O", 0.9724, 0.182, 0.9875], ["O", 0.1776, 0.6351, 0.1984], ["Al", 0.7981, 0.9577, 0.5723], ["O", 0.7187, 0.9696, 0.7175], ["O", 0.3065, 0.2546, 0.0106], ["Zr", 0.923, 0.6917, 0.5453], ["Al", 0.2894, 0.9815, 0.1833], ["O", 0.6999, 0.0893, 0.5066]]}, "structure_after_r2scan": {"lattice_angstrom": [[10.966, 0.057, -0.121], [0.057, 10.904, 0.025], [-0.121, 0.025, 10.729]], "sites_fractional": [["Al", 0.0673, 0.9399, 0.1174], ["O", 0.7824, 0.834, 0.4574], ["O", 0.2593, 0.2601, 0.2713], ["Al", 0.279, 0.0152, 0.6649], ["Zr", 0.8621, 0.1018, 0.1192], ["O", 0.4124, 0.8849, 0.144], ["O", 0.338, 0.1429, 0.5903], ["Zr", 0.288, 0.5671, 0.4348], ["O", 0.3066, 0.4367, 0.5718], ["O", 0.8795, 0.4113, 0.9145], ["O", 0.043, 0.7479, 0.4101], ["O", 0.9166, 0.0823, 0.5978], ["O", 0.8081, 0.2872, 0.1432], ["O", 0.3374, 0.7264, 0.9341], ["Zr", 0.309, 0.7251, 0.738], ["Al", 0.3079, 0.1748, 0.4192], ["Zr", 0.8089, 0.4017, 0.3164], ["O", 0.1582, 0.9533, 0.567], ["Al", 0.1437, 0.199, 0.9969], ["Al", 0.7988, 0.1967, 0.5906], ["O", 0.9203, 0.4874, 0.1563], ["Al", 0.6277, 0.3127, 0.1322], ["Al", 0.9383, 0.3471, 0.0583], ["Zr", 0.501, 0.7575, 0.0191], ["O", 0.6133, 0.6036, 0.9569], ["O", 0.5748, 0.1483, 0.1319], ["O", 0.0904, 0.3176, 0.1139], ["Zr", 0.6468, 0.6603, 0.775], ["O", 0.8107, 0.7038, 0.8792], ["O", 0.2153, 0.5394, 0.8324], ["O", 0.867, 0.704, 0.2127], ["O", 0.0264, 0.0951, 0.2215], ["Al", 0.0356, 0.9954, 0.6792], ["Al", 0.7003, 0.4596, 0.5748], ["O", 0.7016, 0.4673, 0.7458], ["Zr", 0.7801, 0.6219, 0.0561], ["O", 0.8087, 0.3437, 0.5295], ["O", 0.9557, 0.9766, 0.8311], ["O", 0.1646, 0.2421, 0.4817], ["Zr", 0.764, 0.8567, 0.2495], ["Al", 0.5922, 0.1319, 0.9655], ["O", 0.166, 0.8817, 0.2347], ["Al", 0.0575, 0.3679, 0.476], ["Al", 0.7421, 0.3455, 0.846], ["Zr", 0.9856, 0.785, 0.8518], ["Zr", 0.6007, 0.0985, 0.3337], ["O", 0.6361, 0.2961, 0.958], ["Al", 0.3366, 0.342, 0.1483], ["O", 0.0878, 0.8137, 0.0118], ["O", 0.3699, 0.3442, 0.7817], ["Zr", 0.0178, 0.6048, 0.2736], ["Al", 0.0955, 0.2365, 0.2586], ["Al", 0.5556, 0.9334, 0.7457], ["O", 0.0584, 0.3815, 0.6392], ["Al", 0.5546, 0.5466, 0.2636], ["O", 0.9783, 0.6232, 0.7037], ["O", 0.1469, 0.7989, 0.7721], ["O", 0.9759, 0.3085, 0.3468], ["O", 0.3545, 0.7561, 0.3779], ["O", 0.9043, 0.9194, 0.1226], ["O", 0.6623, 0.2806, 0.3141], ["O", 0.5781, 0.9169, 0.3175], ["O", 0.5996, 0.6953, 0.3504], ["O", 0.4651, 0.5936, 0.7185], ["O", 0.3054, 0.0241, 0.3478], ["O", 0.4639, 0.2143, 0.3999], ["O", 0.9333, 0.8562, 0.6365], ["O", 0.3821, 0.8989, 0.7047], ["O", 0.4894, 0.384, 0.179], ["O", 0.588, 0.8068, 0.6262], ["Zr", 0.0357, 0.4794, 0.808], ["O", 0.6879, 0.495, 0.1726], ["O", 0.1896, 0.0467, 0.0641], ["Zr", 0.1983, 0.6427, 0.0229], ["Zr", 0.2028, 0.8525, 0.4177], ["O", 0.7438, 0.0649, 0.969], ["O", 0.5544, 0.3799, 0.5795], ["O", 0.242, 0.6953, 0.5631], ["O", 0.5663, 0.8109, 0.8549], ["O", 0.7344, 0.6278, 0.5851], ["O", 0.9034, 0.5448, 0.4176], ["O", 0.7696, 0.042, 0.2717], ["O", 0.4678, 0.6557, 0.1723], ["O", 0.0259, 0.6027, 0.9553], ["O", 0.521, 0.0597, 0.8433], ["O", 0.7841, 0.213, 0.7574], ["Al", 0.5369, 0.358, 0.4121], ["Al", 0.285, 0.3915, 0.9121], ["O", 0.4377, 0.4895, 0.3708], ["O", 0.1281, 0.4902, 0.3974], ["O", 0.2896, 0.476, 0.0546], ["O", 0.6753, 0.784, 0.1047], ["Al", 0.6496, 0.7434, 0.4958], ["O", 0.659, 0.4795, 0.4058], ["Al", 0.814, 0.0595, 0.825], ["Al", 0.4377, 0.4405, 0.6718], ["Zr", 0.2197, 0.2711, 0.6733], ["Al", 0.4753, 0.7911, 0.2788], ["O", 0.1608, 0.0969, 0.7437], ["O", 0.1414, 0.3167, 0.8607], ["O", 0.9702, 0.1839, 0.9857], ["O", 0.1826, 0.6306, 0.21], ["Al", 0.8001, 0.9588, 0.5753], ["O", 0.7221, 0.9707, 0.7209], ["O", 0.3052, 0.2534, 0.0126], ["Zr", 0.921, 0.693, 0.5424], ["Al", 0.2886, 0.9808, 0.1848], ["O", 0.703, 0.0898, 0.506]]}, "run_times": ["r²SCAN and HSE06 on the channel's crystal in our DFT code (8 atoms): 322 s on 16 vCPUs (Intel Xeon).", "melt, quench and vibrations of the glass with PET-MAD, 6 runs (108 atoms): 985 to 3,198 s each on 4 vCPUs (AMD EPYC, Intel Xeon).", "r²SCAN relaxation of the glass in our DFT code, 6 runs (108 atoms): 69 to 282 s each on 16 vCPUs (AMD EPYC, Intel Xeon).", "levels of the glass in our DFT code, once with HSE06 and twice with dielectric-dependent PBE0, 6 runs (108 atoms): 236 to 320 s each on 16 vCPUs (AMD EPYC).", "melt and quench of the insulator on the channel with PET-MAD, 10 runs (254 atoms): 1,048 to 1,678 s each on 16 vCPUs (AMD EPYC).", "r²SCAN relaxation of the stack in our DFT code, 10 runs (254 atoms): 205 to 710 s each on 16 vCPUs (AMD EPYC, Intel Xeon)."]}